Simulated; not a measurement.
{"formula": "KTl3Co2Cl8", "space_group": "P-3m1", "property": "effective masses", "method": {"name": "r²SCAN+U+rVV10 without spin–orbit coupling or phonons, as the bare bands' conductivity masses, averaged over each edge's carriers at 300 K", "program": "The DFT code and BoltzTraP2 26.3.1"}, "notes": ["A carrier's mass is the harmonic mean over directions.", "The distance to the next band is the least at one k-point, among the states within 0.1 eV of the edge.", "The masses are averaged over magnetic domains.", "Spin–orbit coupling on its heavy atoms can change the masses markedly.", "Spin–orbit coupling splits a degenerate valence top, and can make the holes' density-of-states mass lighter.", "The moments are held in their order, which a real crystal may have lost at 300 K. Another order, even of nearly the same energy, can halve or double a heavy mass.", "Values are capped at 50 mₑ. A heavier mass is only rough, and the interpolation's noise can make it far too light.", "These masses can depend strongly on the U, and with the same U two codes differed by a quarter in one of our tests. Real carriers in such a crystal may hop as small polarons, which are left out.", "The remaining notes are on the crystal's structure and ground state.", "In our tests on five chlorides and bromides, the gap in r²SCAN with a U was up to 1.5 eV too narrow.", "r²SCAN+U+rVV10 can choose the wrong magnetic order, or give one to a crystal that really has none."], "caution": "Some of these results are doubtful; see the notes after them.", "values": {"electron_mass_mₑ": 22, "electron_masses_by_direction_mₑ": {"in the ab plane": "over 50", "along c": 11}, "electron_density_of_states_mass_mₑ": 11, "effective_density_of_conduction_states_at_300_K_per_cm3": 8.8e+20, "distance_to_the_next_conduction_band_of_its_spin_eV": 0.0, "hole_mass_mₑ": 9.7, "hole_masses_by_direction_mₑ": {"in the ab plane": 9.0, "along c": 11}, "hole_density_of_states_mass_mₑ": 9.1, "effective_density_of_valence_states_at_300_K_per_cm3": 6.9e+20, "distance_to_the_next_valence_band_of_its_spin_eV": 0.0}, "structure": {"cell": {"a": 7.148, "c": 9.374}, "sites": [["K", "1a", 0, 0, 0], ["Tl", "1b", 0, 0, 0.5], ["Tl", "2d", "1/3", "2/3", 0.1426], ["Co", "2d", "1/3", "2/3", 0.6838], ["Cl", "2d", "1/3", "2/3", 0.444], ["Cl", "6i", 0.1664, 0.8336, 0.7794]], "relaxed_in": "r²SCAN+U+rVV10 (U = 2.3 eV on Co)", "starting_structure": "a calculated one from the Alexandria database"}, "ground_state": {"method": "r²SCAN+U+rVV10", "program": "dft", "energy_above_hull_meV_per_atom": 78, "magnetic_order": "antiferromagnetic"}, "notes_on_the_results": {"notes": ["Electrons: 51 mₑ in the ab plane and 10.6 along c, with a harmonic mean of 22.4. Their density-of-states mass, with all bands and valleys, is 10.7 mₑ. At the edge's own wavevector, the next band of its spin lies 0.04 eV higher. Among the states within 0.1 eV of the edge, that vertical distance falls to zero.", "Two bands of one spin meet at the valence top, to within 5 meV.", "The magnetic cell is twice as large as the crystal's primitive cell. That folds the bands, so the next band can be the same one, brought from another wavevector.", "The remaining notes are on the crystal's structure and ground state.", "The crystal's relaxation moved far from the starting structure."], "on_the_method": {"known_error": "We have no test on magnets or on bands as narrow as its electrons' and holes', whose masses depend strongly on the functional and the U, and whose real carriers often hop as small polarons."}}, "run_times": {"this_property": ["r²SCAN+U+rVV10 single point with band energies, 7 runs (28 atoms, 72 k-points, spin-polarised): from 72 s to 3.9 min (both of those: bands at 160 k-points) on 16 vCPUs, summing to 14 min.", "BoltzTraP2, band interpolation and Boltzmann transport (28 atoms, 34 bands, 148 irreducible k-points): 7 s on 4 vCPUs (AMD EPYC).", "Together these used 3.7 vCPU-hours."]}}